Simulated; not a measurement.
{"formula": "SrCa4Te5", "space_group": "I4/mmm", "property": "Bader charges", "method": {"name": "r²SCAN+rVV10, with Bader's analysis of the density", "program": "our DFT code", "known_error": "In our tests on over 100 crystals, our DFT code's and VASP's mean charges of an element differed by 0.01 e in the median, and by about 0.3 e at most, in perchlorates, where our DFT code's match a calculation with all the electrons."}, "notes": ["A Bader charge is not an oxidation state: in a salt it's usually smaller, and in an alloy it also counts how the atoms share the space.", "Our own script averages the atoms' charges, and gives any maximum of the density on a bond between two like atoms of a non-metal or metalloid to those atoms.", "The values leave out spin–orbit coupling.", "The remaining notes are on the crystal's structure and ground state.", "The gap in r²SCAN+rVV10 is typically 20 to 30% too narrow, by our tests.", "With spin–orbit coupling a gap in r²SCAN+rVV10 is usually too narrow, so it needn't be nearer the real one than the gap without."], "structure": {"cell": {"a": 4.542, "c": 32.041}, "sites": [["Sr", "2a", 0, 0, 0], ["Ca", "4e", 0, 0, 0.2011], ["Ca", "4e", 0, 0, 0.3987], ["Te", "2b", 0, 0, 0.5], ["Te", "4e", 0, 0, 0.1026], ["Te", "4e", 0, 0, 0.2997]], "relaxed_in": "r²SCAN+rVV10", "starting_structure": "a calculated one from the Alexandria database"}, "values": {"mean_charges_e": {"Sr": 1.45, "Ca": 1.49, "Te": -1.48}, "mean_basin_volumes_Å3": {"Sr": 19.4, "Ca": 15.0, "Te": 50.2}}, "ground_state": {"method": "r²SCAN+rVV10", "program": "our DFT code", "energy_above_hull_meV_per_atom": 11, "magnetic_order": "none"}, "run_times": {"this_property": ["Our DFT code, r²SCAN+rVV10 single point with Bader charges (10 atoms, 128 k-points): 32 s on 4 vCPUs (AMD EPYC)."]}}